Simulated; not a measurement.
{"formula": "Ba2SrCu", "space_group": "Cmcm", "property": "one free layer's structure and bands, and the energy to peel it off the crystal", "method": {"name": "r²SCAN+rVV10", "program": "dft", "known_error": "In our tests its exfoliation energies lay within the wide scatter of measurements for three crystals and 35% under the one measurement for a fourth, and of gapless layers only graphene has been compared, whose work function it put 0.3 eV too low."}, "notes": ["The layer's values leave out spin–orbit coupling.", "The layer was relaxed with about 14 Å of vacuum between its images, keeping its symmetry, and wasn't tested for distortions or unstable vibrations. Its cell is converged to about 0.3% by its stress, with any steps made between relaxations in fixed cells.", "The space group and the ground state are the bulk crystal's, as are the sizes of the errors in the later notes, though their warnings about the method hold for the layer too.", "The remaining notes are on the crystal's structure and ground state.", "r²SCAN+rVV10 can give a metal moments that are too large, or that the real one lacks, and can choose the wrong order."], "caution": "Some of these results are doubtful; see the notes after them.", "values": {"exfoliation_energy_meV_per_Å2": 46.3, "exfoliation_energy_meV_per_atom": 286, "layer_band_gap_eV": 0.0, "layer_states_at_fermi_level_per_eV_per_atom": 1.1, "layer_work_function_eV": 2.59, "layer_magnetic_order": null, "layer_thickness_between_outermost_nuclei_Å": 4.16, "layer_strain_when_freed_percent": {"least": -1.5, "greatest": 2.0}, "layer_spacing_in_the_crystal_Å": 7.17, "shortest_contact_between_layers_Å": 4.35}, "structure": {"free_layer": {"layer_group_in_its_standard_setting": "pmmn", "cell": {"a": 4.273, "b": 11.595, "gamma": 90.0}, "columns": ["element", "x", "y", "height_Å"], "atoms": [["Ba", 0.75, 0.5758, -1.576], ["Ba", 0.75, 0.9242, -1.576], ["Ba", 0.25, 0.0758, 1.576], ["Ba", 0.25, 0.4242, 1.576], ["Sr", 0.25, 0.25, -2.081], ["Sr", 0.75, 0.75, 2.081], ["Cu", 0.25, 0.75, -0.079], ["Cu", 0.75, 0.25, 0.079]], "relaxed_in": "r²SCAN+rVV10"}, "bulk_crystal": {"cell": {"a": 4.34, "b": 14.344, "c": 11.364}, "sites": [["Ba", "8f", 0, 0.1394, 0.0755], ["Sr", "4c", 0, 0.4056, 0.25], ["Cu", "4c", 0, 0.7481, 0.25]], "relaxed_in": "r²SCAN+rVV10", "starting_structure": "a calculated one from the Alexandria database"}}, "ground_state": {"method": "r²SCAN+rVV10", "program": "dft", "energy_above_hull_meV_per_atom": 85, "magnetic_order": "ferromagnetic", "kind_of_order_is_decided_in_this_method": false}, "notes_on_the_results": {"notes": ["Those differ slightly, which adds to the error of any difference between the runs, and can by itself fail a check.", "The crystal's moments died in the free layer, and its values are without them. But its runs passed through a lower state on the way, so it may well be magnetic, and no order is given.", "The shortest contact between the crystal's layers is Ba–Ba, which may be partly a chemical bond, unlike those in the van der Waals crystals of our tests.", "The remaining notes are on the crystal's structure and ground state.", "The magnetic order is undecided, since no order with opposed spins was tried."]}, "run_times": {"this_property": ["r²SCAN+rVV10 single point, 36 runs (8 atoms, 650 k-points, spin-polarised): 77 s to 18 min each on 16 vCPUs (AMD EPYC), summing to 2.8 h.", "r²SCAN+rVV10 single point, 4 runs (8 atoms, 65 k-points, spin-polarised, cell with vacuum): 2.5 to 4.2 min each on 16 vCPUs (AMD EPYC), summing to 13 min.", "r²SCAN+rVV10 single point (8 atoms, 65 k-points, cell with vacuum): 58 s on 4 vCPUs (AMD EPYC).", "r²SCAN+rVV10 relaxation in a fixed cell, 5 runs (8 atoms, 65 k-points, cell with vacuum): from 47 s (3 steps) to 74 s (5 steps) on 16 vCPUs (AMD EPYC), summing to 4.9 min.", "r²SCAN+rVV10 single point with band energies (8 atoms, 65 k-points, bands at 84 k-points, cell with vacuum): 36 s on 16 vCPUs (AMD EPYC).", "Together these used 50 vCPU-hours."]}}